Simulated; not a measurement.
{"formula": "C12H16AgClN4O6", "space_group": "P-42_1c", "property": "surface energy and band edges", "of": {"face": "(1 0 1)", "terminations": ["H (out of C2H), with H at 0.33 Å, CH (out of C3H2O2) at 0.81 Å, CH (out of C3H2O2) at 1.21 Å, H (out of H2O) at 1.78 Å, C (out of C2H) at 1.98 Å, O (out of O2N) at 2.38 Å, CH at 2.53 Å, N at 2.85 Å, H at 3.76 Å, CH (out of CH2) at 3.91 Å, CH2 (out of C4H3N) at 4.12 Å, N at 4.33 Å, 2 Ag at 4.44 Å, N at 4.54 Å, C4H3N at 4.76 Å, CH (out of CH2) at 4.92 Å and H at 5.67 Å beneath it as cut", "H, with H (out of CH2) at 0.13 Å, C3HN (out of C4H3N) at 0.99 Å, H (out of CH2) at 1.15 Å, H at 1.90 Å, CO at 2.08 Å, H at 2.35 Å, ON (out of O2N) at 2.70 Å, H at 2.88 Å, CH (out of C2H) at 3.12 Å, HO (out of H2O) at 3.26 Å, H at 3.43 Å, C2HO2 (out of C3H2O2) at 3.84 Å, 2 Cl at 4.10 Å, C2HO2 (out of C3H2O2) at 4.36 Å, H2O at 4.91 Å, 2 C (out of C2H) at 5.06 Å and H at 5.32 Å beneath it as cut"]}, "method": {"name": "r²SCAN+rVV10 on a slab", "program": "dft"}, "notes": ["The cut isn't flat, but goes round some atoms.", "The cut breaks 1.6 Ag–N (2.24 Å) bonds per nm², for the two new faces together.", "The slab's two sides differ, so its energy and stress are their means, and any pair of numbers is in the order of the terminations.", "The slab is bare and stoichiometric. A learned potential (PET-OMat) chose its cut.", "The remaining notes are on the crystal's structure and ground state.", "r²SCAN+rVV10 puts Cu's and Ag's filled d levels too high, so such a compound's gap is typically 0.6 to 1.1 eV too narrow, and can close."], "caution": "Some of these results are doubtful; see the notes after them.", "structure": {"cell": {"a": 8.8, "c": 10.937}, "sites": [["Ag", "2a", 0, 0, 0], ["C", "8e", 0.0848, 0.3993, 0.1251], ["C", "8e", 0.1578, 0.2474, 0.8], ["C", "8e", 0.1575, 0.2782, 0.2055], ["O", "4d", 0, 0.5, 0.1999], ["O", "8e", 0.0456, 0.8732, 0.4237], ["N", "8e", 0.1076, 0.1727, 0.8765], ["H", "8e", 0.0098, 0.3419, 0.0598], ["H", "8e", 0.0384, 0.3285, 0.5737], ["H", "8e", 0.0711, 0.2086, 0.2506], ["H", "8e", 0.2282, 0.2041, 0.1489], ["Cl", "2b", 0, 0, 0.5]], "relaxed_in": "r²SCAN+rVV10", "starting_structure": "a measured one from the Crystallography Open Database", "slab": {"atoms": 240, "thickness_A": 20.6, "surface_cell": {"a": 8.8, "b": 14.04, "gamma": 90.0}}}, "values": {"mean_surface_energy_J_per_m2": null, "ionisation_energy_eV": null, "electron_affinity_eV": null}, "ground_state": {"method": "r²SCAN+rVV10", "program": "dft", "energy_above_hull_meV_per_atom": 514, "magnetic_order": "none"}, "notes_on_the_results": {"notes": ["As cut, the slab has an electric field inside, from a polar cut or from charge that passes between its sides, and it wasn't relaxed. Another termination of this face needn't have one. Such a field tilts a slab's levels, and makes its energy depend on its thickness. So its figures are unreliable, and none is given as a value.", "The remaining notes are on the crystal's structure and ground state.", "Its volume ends 9% smaller than in the measured structure from which it began. The calculation leaves out thermal and zero-point expansion."], "on_the_method": {"known_error": "None applies, since it gives no value."}}, "run_times": {"this_property": ["The learned potential PET-OMat, first guess at the structure, which DFT may not use (80 atoms): 15 s on 4 vCPUs (Intel Xeon).", "The learned potential PET-OMat, screening and relaxations of candidate slabs, 6 runs: from 8 s (at most 128 atoms) to 14 min (at most 200 atoms, 1 face) on 16 vCPUs, summing to 41 min.", "r²SCAN+rVV10 relaxation in a fixed cell, 5 runs (4 k-points, cell with vacuum): from 27 s (80 atoms, 8 steps) to 5.5 min (240 atoms, 15 steps) on 16 vCPUs (AMD EPYC), summing to 13 min.", "r²SCAN+rVV10 single point, 12 runs: from 13 s (80 atoms, 4 k-points, cell with vacuum) to 9.5 min (240 atoms, 28 k-points, cell with vacuum) on 16 vCPUs (AMD EPYC), summing to 20 min.", "r²SCAN+rVV10 single point with band energies, 3 runs: from 11 s (80 atoms, 8 k-points, bands at 1 k-point) to 3.7 min (240 atoms, 6 k-points, bands at 14 k-points, cell with vacuum) on 16 vCPUs (AMD EPYC), summing to 5.2 min.", "HSE06 single point with band energies (80 atoms, 8 k-points, bands at 2 k-points): 35 s on 32 vCPUs (AMD EPYC).", "HSE06 single point (80 atoms, 4 k-points, cell with vacuum): 64 s on 16 vCPUs (AMD EPYC).", "Together these used 22 vCPU-hours.", "These runs were for 4 cuts of its faces together."]}}